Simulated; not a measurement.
{"formula": "SrCaN", "space_group": "C2/m", "property": "optical response and colour of a metal", "method": {"name": "r²SCAN+rVV10", "program": "dft", "known_error": "In our tests on 21 metals, its reflectance near 633 nm missed the measured one by 4 percentage points in the median, but by 19 to 28 in copper, TiN and AuAl₂, and in an earlier test by 38 in VN."}, "notes": ["The spectrum is that of independent particles, without local fields or spin–orbit coupling. The free electrons' damping isn't calculated, but taken as 0.1 eV. The transitions between bands are smeared by 0.1 eV, and their lifetimes, which would smooth peaks and dips, are left out.", "A reflectance is a flat surface's at normal incidence, and the colour is that of its mirror reflection in daylight. They and ε are means over polarisations. The film is free-standing and has that mean ε, and the sunlight is AM1.5G. The sphere is far smaller than the wavelength, and a value for a range is a mean over photon energy.", "Local fields would change ε most for light polarised perpendicular to its layers.", "The lowest plasmon is taken as the first energy at which ε₁ rises through zero with an ε₂ under 2, or under 5 if that zero is sharp. The strongest peak of energy loss can lie far higher."], "structure": {"cell": {"a": 13.733, "b": 3.704, "c": 6.4, "beta": 102.31}, "sites": [["Sr", "4i", 0.1453, 0, 0.3684], ["Ca", "4i", 0.3396, 0, 0.1246], ["N", "4i", 0.249, 0, 0.7585]], "relaxed_in": "r²SCAN+rVV10", "starting_structure": "a calculated one from the Alexandria database"}, "values": {"unscreened_plasma_energy_of_free_electrons_eV": 2.67, "least_unscreened_plasma_energy_over_polarisations_eV": 0.91, "polarisation_of_plasmon_and_onset": "in the direction in which the crystal conducts best", "lowest_plasmon_eV": 1.38, "interband_onset_eV": 1.72, "width_of_clear_window_above_plasmon_eV": 0.34, "reflectance_percent": {"450 nm": 24, "550 nm": 20, "633 nm": 21, "650 nm": 20}, "permittivity_at_633_nm": {"ε1": 6.4, "ε2": 3.2}, "interband_ε2": {"0.5 eV": 0.26, "0.75 eV": 0.14, "1 eV": 0.21, "1.25 eV": 0.16, "1.5 eV": 0.28, "2 eV": 3.5, "3 eV": 4.7, "5 eV": 3.1}, "colour_CIELAB": {"L*": 52, "a*": 3, "b*": -5, "C*": 6}, "sunlight_absorbed_by_an_opaque_piece_percent": 69, "daylight_through_a_10_nm_film_percent": 63, "width_of_hyperbolic_range_eV": 0.91, "absorption_of_a_small_sphere_in_water_um2_per_um3": {"400 to 700 nm": 12, "700 to 1350 nm": 16}, "mean_interband_ε2_from_800_to_2500_nm": 0.19}, "ground_state": {"method": "r²SCAN+rVV10", "program": "dft", "energy_above_hull_meV_per_atom": 5, "magnetic_order": "none"}, "notes_on_the_results": {"notes": ["The free electrons' plasma energy is 2.67 eV (3.3 along b, 3.2 along c and 0.9 perpendicular to the bc plane). The plasmon is given for light polarised in the direction in which the crystal conducts best. With the transitions between bands, the lowest plasmon lies at 1.38 eV, where that polarisation's ε₁ rises through zero and ε₂, with the free electrons' part, is 0.59.", "Up to 8 eV, the mean ε₂ of the transitions between bands has local peaks of 5.6 at 3.2 eV, 4.6 at 4.3 eV and 3.0 at 7.1 eV. For light polarised in the direction in which the crystal conducts best, the ε₂ of the transitions between bands first reaches 1 at 1.72 eV. It stays under 1 from the plasmon up to 1.72 eV, which is a clear window of 0.34 eV.", "At 633 nm, by axis, ε is 3.5 + 2.4i along c, 3.6 + 2.5i along b and 12 + 4.6i perpendicular to the bc plane. Depending on the polarisation, the reflectance runs from 14 to 33%, a contrast of 19 points.", "Between 0.5 and 5 eV, a small sphere of it in water absorbs with its most prominent peak at 1.10 eV, where its cross-section for each volume is 82 μm² per μm³ and ε is −3.4 + 0.79i for the polarisation that absorbs most. The sphere's plasmon needs ε₁ near −3.5 and a small ε₂.", "From 0.40 eV to 1.31 eV the crystal is hyperbolic: ε₁ is negative for one polarisation and positive for another, and in both larger in size than ε₂. The loss matters least at 0.81 eV, where ε is −11 + 1.9i along c and 5.9 + 0.33i perpendicular to the bc plane. Its lower end is set by the positive ε₁, and just beyond it ε is 1.4 + 1.6i perpendicular to the bc plane. Its upper end is set by the negative ε₁, and just beyond it ε is −0.64 + 0.67i along b."]}, "run_times": {"this_property": ["r²SCAN+rVV10 single point with independent-particle optics (6 atoms, 432 k-points, 65 empty bands, k·p interpolation between the k-points): 3.4 min on 16 vCPUs (AMD EPYC)."]}}